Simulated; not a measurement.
{"formula": "P4N4Br8", "space_group": "P4_2/n", "property": "relaxed structure and formation energy", "method": {"name": "r²SCAN+rVV10", "program": "dft", "known_error": "On crystals of molecules or chains in our tests, it missed measured formation enthalpies by 0.07 eV per atom and volumes by 3% on average. Its competing phases and elements may have used any of our builds. Put on one zero, their energies agreed within 0.13 meV per atom in nine of ten, but about one magnetic run in fifty ended in another state."}, "notes": ["A learned potential took the relaxation's first steps, and DFT finished it. No distortion of lower symmetry was looked for, except any that an order of spins or orbitals brings, so the crystal may be unstable against one.", "The hull is built from a list of measured and predicted phases of these elements, in the same method. Most of those were relaxed by a learned potential and then loosely by DFT, which in a few left the potential's cell as it was.", "The cohesive energy is relative to free atoms, and not to free molecules.", "A label such as Br1 counts that element's sites, in the structure's order.", "In a crystal of molecules, the gap in r²SCAN+rVV10 was typically 35 to 45% narrower than by G₀W₀ in our tests."], "structure": {"origin_choice": 2, "cell": {"a": 11.167, "c": 6.183}, "sites": [["P", "8g", 0.0801, 0.2043, 0.1921], ["N", "8g", 0.1168, 0.3403, 0.1673], ["Br", "8g", 0.0548, 0.14, 0.862], ["Br", "8g", 0.0985, 0.8078, 0.6632]], "relaxed_in": "r²SCAN+rVV10", "before_relaxation": {"source": "a measured one from the Crystallography Open Database", "space_group": "P4_2/n", "origin_choice": 2, "cell": {"a": 11.187, "c": 6.189}, "sites": [["P", "8g", 0.0807, 0.2049, 0.1914], ["N", "8g", 0.117, 0.3403, 0.1701], ["Br", "8g", 0.0551, 0.1413, 0.8641], ["Br", "8g", 0.0966, 0.807, 0.6657]]}}, "values": {"formation_energy_eV_per_atom": -0.409, "energy_above_hull_meV_per_atom": 0, "cohesive_energy_eV_per_atom": 3.24, "band_gap_eV": 3.47, "gap_is_direct": false, "least_direct_gap_eV": 3.52, "density_g_per_cm3": 3.53, "volume_Å3_per_atom": 24.09, "magnetic_order": "none", "dimensions_of_bonding": 0, "is_polar": false, "nearest_neighbours_Å": {"P–N": 1.58, "P–Br": 2.18}, "neighbours": {"P": "2 N at 1.58 Å (120° apart) and 2 Br at 2.18 and 2.19 Å", "N": "2 P at 1.58 Å (130° apart)", "Br1": "1 P at 2.18 Å", "Br2": "1 P at 2.19 Å"}, "lowest_mixture_of_other_formulas": [{"formula": "P4N3Br11", "space_group": "R3", "share_of_atoms": 0.818, "formation_energy_eV_per_atom": -0.383, "structure_is_by_analogy": true}, {"formula": "P3N5", "space_group": "C2/c", "share_of_atoms": 0.182, "formation_energy_eV_per_atom": -0.464, "structure_is_from": "the Materials Project"}], "energy_above_that_mixture_meV_per_atom": -11}, "measured": ["Measured at an unlisted temperature: a = 11.187 Å and c = 6.189 Å (Zoer and Wagner, Acta Crystallographica B 28, 252, 1972; COD 2107246). The relaxed volume is 0.5% smaller. In the measured cell, the relaxed fractional coordinates put every atom within 0.03 Å of its measured place.", "Measured: density 3.439 g/cm³ (293 K).", "Measured: density 3.439 g/cm³ (single crystal, X-ray).", "Measured: volume 24.20 Å³/atom (diffraction)."], "notes_on_the_results": {"notes": ["Through its 2 N and 2 Br, P shares corners with 2 P (P–N–P 130°).", "The strongest bonds, judged by their lengths, form separate P₄N₄Br₈ groups, and the shortest contact between those is N–Br at 3.49 Å.", "The formation energy is relative to black P (measured enthalpies usually start from red P or else from white P, which lies higher), N₂ molecules and solid Br₂.", "Another structure of this formula, a measured one (COD 4031177) in space group P-1, made of separate P₅N₅Br₁₀ molecules, lies 2 meV per atom above the crystal, which counts as a tie, and its volume is about 6% larger.", "The relaxed crystal is itself among the listed phases, one from the Materials Project, and the Materials Project or the COD lists a sample in its space group.", "No moments survive from a start with parallel spins.", "The band gap is indirect, from M to a point near k = (0, 0, 0.33). The least direct gap lies at a point near k = (0, 0, 0.32). Here k is in the reciprocal axes of the conventional cell."]}, "run_times": {"relaxation_and_ground_state": ["The learned potential PET-MAD, first guess at the structure, which DFT may not use (32 atoms): 15 s on 4 vCPUs (AMD EPYC).", "r²SCAN+rVV10 single point (32 atoms, 12 k-points, spin-polarised): 10 s on 16 vCPUs (AMD EPYC).", "r²SCAN+rVV10 relaxation, 2 runs (32 atoms): 13 s (12 k-points, 8 steps) and 15 s (54 k-points, 2 steps) on 16 vCPUs.", "r²SCAN+rVV10 single point with band energies, 2 runs (32 atoms, 12 k-points): 8 s (bands at 20 k-points) and 15 s (bands at 35 k-points) on 16 vCPUs (AMD EPYC).", "Together these used 17 vCPU-minutes."]}}